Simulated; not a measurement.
{"step": "Ti(CH3)Cl3* → Ti(CH2)Cl3* + H*", "covered_by": "Cl*, 14 in the cell, or 10.3 a nm²", "face": "C54-TiSi₂(111)", "about": "Part of a network of reactions for the thermal atomic layer deposition of TiSi2 on itself. The slab was cut from the crystal at rev-vdW-DF2's lattice (a = 4.805, b = 8.267, c = 8.541 Å), and is 6.9 Å thick, with its lowest 42% of atoms held and Si outermost. In rev-vdW-DF2 it had the lowest surface energy of 26 endings of 9 low-index faces that aren't polar, each in its smallest cell, at chemical potentials midway between those of the film's equilibria with its two neighbouring solids. In rev-vdW-DF2's tests of this slab with Cl, CO and an adatom, a finer k-mesh than the energies' moved an energy of adsorption by up to 0.01 eV (1.1%), a wider cell (where the site was the same) by 0.006 eV (0.5%), and more held layers by 0.04 eV (3.5%), where the percentages are of those energies' mean size. The film is taken to be this form of the crystal, though it may grow in another, or be amorphous.", "method": "Plane-wave PAW DFT in our DFT code. rev-vdW-DF2 made the structures and vibrations, from starts that learned potentials proposed, and r²SCAN+rVV10, optB88-vdW and RPBE are single points on those structures. optB88-vdW is close kin to rev-vdW-DF2, so their agreement shows little. RPBE has no dispersion, so it binds large fragments too weakly, to the slab and to each other. A star marks what is adsorbed. Energies are electronic, with no zero-point energy unless they say so. PET-MAD ran with D3 dispersion. The slab is Ti24Si48, with its lowest 30 atoms held, in a cell of 1.36 nm² by 27.5 Å, with a dipole correction. Its k-mesh is 2×2 shifted for structures and 3×3 for energies, which are extrapolated from a Gaussian smearing of 0.2 eV. Each energy had a search for lower electronic states. rev-vdW-DF2's also tested for a magnet, and the other methods have spin only where it found one. In a bond or a structure the slab's atoms are marked (s) and the layer's (l), and z is from the slab's highest atom under the layer alone. Atoms count as bonded within 1.22 times the sum of their covalent radii plus 0.1 Å, and hollows of different stacking aren't told apart. Wavenumbers are with the slab held still, so by the reduced mass the stretch of a bond to one of its atoms is too low, by up to about half where that atom is much the lighter. The layer is held still too, so the stretch of a heavy atom's bond to one of its light atoms can be several times too low. The layer's copies are spectators, and whatever the equation names is added to them. Every structure has that same count, which stay whole on the slab but are arranged anew, and its energy is taken against the layer alone, as its own search arranged it, which needn't be the lowest way. What is added can squeeze the spectators into the rest of a small cell, which can cost more than on a wide face at this coverage. Only a metal atom that is added, bare or in a complex, may bond to spectators, and not if one of its ligands is their like. Any other bond to one counts as another species, and so as another step. Whether such a layer would form, or last at a process's temperature, isn't tested here. Each reactant and product is at its lowest found, in a cell of its own with the whole layer. But Ti(CH3)Cl3* was sought by landing the free molecule, so a lower form may lie behind a barrier. A path may pass through such a form, and the values still count from the given one.", "the_layer_alone_in_rev-vdW-DF2": {"copies_by_their_bonds": {"Cl to 1 Si and 1 Ti": 6, "Cl to 1 Si": 6, "Cl to 1 Si and 2 Ti": 2}, "it_rebuilds_the_face": "It moves atoms of the slab by up to about 1.6 Å."}, "search": "The learned potential PET-MAD began 18 scans and 40 guesses with the bonds half made, tried tops in 96 further arrangements of the spectators, and refined the lowest. A further search put DFT's top on the clean face among the spectators. DFT tried only the lowest few paths, and a lower one may exist. Moves between sites, of the spectators too, are taken to be faster than the step.", "known_errors": ["Against 15 barriers of small molecules on Ru, Rh, Ir and NiAl, derived from measurements (three are those of functionals that match molecular beams, one of them RPBE), the mean absolute error was 0.41 eV (46% of the mean size) in rev-vdW-DF2, 0.50 (55%) in r²SCAN+rVV10, 0.35 (39%) in optB88-vdW and 0.16 (18%) in RPBE. On average rev-vdW-DF2 put the 7 from the gas 0.56 eV (77%) too low, the 5 splittings on the surface 0.29 eV (31%) too low and the 3 recombinations 0.28 eV (22%) too high. In rev-vdW-DF2, 29 differences between them of over 0.2 eV (0.87 on average) were 58% off, and 86% had the right sign. So rev-vdW-DF2 missed our pass mark (0.2 eV and 25%, with differences under 50% off and 85% right in sign). RPBE met it. Trends between faces are barely tested. No measured case had a halogen, a precursor or a large ligand, or was on Mo or a silicide.", "In all 26 whole reactions that were checked against tabulated enthalpies (of metal halides, carbonyls and RuO₄), all four methods put the way from the gaseous precursor to the film too far uphill, by a mean 1.6 to 1.9 eV a molecule (47% to 57% of the mean size). Their spread doesn't show this error, and how it's shared among the steps is unknown.", "That check is of clean faces. Among spectators only two values were checked, water's binding among O on Ru and CO's barrier to burning among O on Rh (with 0.44 of a layer, against the measured 0.5), and the mean absolute error was 0.18 eV (20% of the mean size) in rev-vdW-DF2, 0.33 (37%) in r²SCAN+rVV10, 0.18 (21%) in optB88-vdW and 0.27 (30%) in RPBE. These are too few for a pass.", "A lower arrangement may exist. A fragment that is no step's reactant has seldom had such a start.", "Of 161 random states and tops on covered faces, a search twice as long from another seed found one lower by over 0.1 eV for 29 (18%), by 1.12 eV at most, and only a higher one for 25. It found one for 1 of the 2 that had none.", "In 14 random cases with no spin in the narrower cells, VASP's r²SCAN+rVV10 gave the saddles' heights over their two ends within 0.008 eV of this program's on average (1.0% of their mean size), and 0.04 eV at worst."], "outcome": "The top is a saddle that was converged on DFT's forces, with a negative curvature along its mode. DFT relaxations from its two sides gave the structures before and after it. Those could stop at 0.05 eV/Å, so either may be a shelf and no true minimum.", "top_above_the_reactants_eV": {"covered": {"r²SCAN+rVV10": 2.03, "optB88-vdW": 1.84, "RPBE": 2.61}, "clean": {"rev-vdW-DF2": 0.97, "r²SCAN+rVV10": 0.96, "optB88-vdW": 1.08, "RPBE": 1.23}}, "top_above_the_free_molecule_eV": {"covered": {"optB88-vdW": 1.26, "RPBE": 2.84, "signs": "agree"}, "clean": {"rev-vdW-DF2": -0.13, "r²SCAN+rVV10": -0.12, "optB88-vdW": -0.06, "RPBE": 1.32}}, "rise_of_the_top_from_the_clean_face_eV": {"r²SCAN+rVV10": 1.71, "optB88-vdW": 1.32, "RPBE": 1.52, "signs": "agree"}, "rates": {"about": "By transition-state theory, at kT/h over the highest in free energy of the top and the two sides, with no tunnelling, diffusion or count of equivalent paths. Where two fragments meet, a constant is per site, and is to be multiplied by both coverages. The adsorbate's atoms vibrate harmonically on a rigid slab, with imaginary modes and those under 50 cm⁻¹ raised to that, which understates the entropy of what is loosely bound. They leave out the layer's own vibrations and the entropy of its arrangements. The products apart have no energy here, so no rise to them is counted.", "°C": [200, 300, 400], "forward": {"rev-vdW-DF2_zero_point_change_to_the_top_eV": -0.13, "rev-vdW-DF2_prefactor_over_the_top_at_300_°C_per_s": "2.3e+11", "log10_rate_constant_per_s": {"rev-vdW-DF2": [-7.0, -3.8, -1.6], "r²SCAN+rVV10": [-8.8, -5.3, -2.8], "optB88-vdW": [-6.8, -3.6, -1.4], "RPBE": [-15.0, -10.4, -7.2], "range": [8.2, 6.8, 5.8], "range_without_RPBE": [2.0, 1.7, 1.4]}}, "from_the_gas": {"about": "Of an ideal gas that is trapped at every collision, and then either leaves or takes this step, on 15 sites a nm². It assumes a free way to where the path begins, which may be a ready hole in the layer, so the real chance may be orders of magnitude lower.", "collisions_per_site_and_s_at_10_Pa": [6200.0, 5600.0, 5200.0], "log10_chance_per_collision_if_the_way_in_is_free": {"rev-vdW-DF2": [-19.5, -16.9, -15.0], "r²SCAN+rVV10": [-21.0, -18.1, -16.0], "optB88-vdW": [-17.6, -15.3, -13.6], "RPBE": [-34.4, -29.2, -25.5], "range": [16.8, 13.9, 11.9], "range_without_RPBE": [3.4, 2.8, 2.4]}}}, "in_rev-vdW-DF2": {"apart": {"Ti(CH3)Cl3*": "it lies clear of the slab", "H*": "H to 2 Si"}, "along_the_path": {"before": {"eV_against_the_top_on_the_structures_mesh": -0.93, "parting_C2–H5_Å": 1.11, "bonded": "C to 1 Si"}, "top": {"eV_against_the_top_on_the_structures_mesh": 0.0, "parting_C2–H5_Å": 1.54, "bonded": "C to 1 Si; H to 1 Si"}, "after": {"eV_against_the_top_on_the_structures_mesh": -1.09, "parting_C2–H5_Å": 3.17, "bonded": "C to 1 Si; H to 1 Si and 1 Ti"}}, "at_the_top": {"bonds_to_the_slab_Å": {"C2–Si(s)": [1.93], "H5–Si(s)": [1.75]}, "own_bonds_Å": {"Ti1–C2": 2.12, "C2–H3": 1.11, "C2–H4": 1.11, "Ti1–Cl6": 2.18, "Ti1–Cl7": 2.18, "Ti1–Cl8": 2.19}, "bader_charge_e": -0.61, "bader_charges_e": {"Ti1": 1.85, "C2": -1.04, "H3": 0.07, "H4": 0.11, "H5": -0.12, "Cl6": -0.48, "Cl7": -0.49, "Cl8": -0.5}, "work_function_eV": {"the_layer_alone": 5.46, "with_it": 5.44}, "wavenumbers_cm-1": "1164i 20 29 37 69 83 86 116 121 161 274 380 418 472 483 525 592 678 798 1012 1168 1262 2823 2917", "to_the_nearest_spectators_Å": ["H3–Cl(l) 2.49", "H4–Cl(l) 2.50", "H5–Cl(l) 2.88"]}}, "notes": ["Ti(CH3)Cl3* is bound differently on the clean face (Ti to 3 Si and 1 Ti; C to 1 Si; Cl to 1 Si), so the two faces' values are of unlike states.", "The two faces' tops are bound in unlike ways, so their difference includes a change of path.", "In RPBE the reactant lies above the free molecule at this structure, so barriers and rates from that state mean little there."], "doubts": ["Some of these results are doubtful; see the notes after them."], "notes_on_the_results": {"doubts": ["Ti(CH3)Cl3*, with the layer, moves an atom of the slab by about 1.91 Å, so it doesn't simply lie on the face as that was cut.", "On PET-MAD 25 of 112 starts of Ti(CH3)Cl3* broke up, so it may split where it reaches the slab, as most of those starts put it in a ready hole in the layer. Its state is only the lowest that stayed whole.", "In rev-vdW-DF2 1 of 5 starts of Ti(CH3)Cl3* on the clean face didn't stay as they were. The lowest of those became TiCl3* + CH3*, 0.35 eV below the given state, which may be short-lived.", "H*, with the layer, moves an atom of the slab by about 2.08 Å, so it doesn't simply lie on the face as that was cut.", "In rev-vdW-DF2 1 of 4 starts of H* didn't stay as they were. The lowest of those moved an atom of the surface by 2.3 Å, 0.01 eV below the given state, which may be short-lived.", "The top, with the layer, moves an atom of the slab by about 2.0 Å, so it doesn't simply lie on the face as that was cut."]}, "run_times": ["a search for a fragment's layers with the learned potential PET-MAD (96 atoms): 2,036 s on 16 vCPUs (AMD EPYC).", "anneals by molecular dynamics, and relaxations with a learned potential, and not DFT (86 atoms): 77 s on one shared H100.", "relaxations with a learned potential, and not DFT (86 atoms): 2 s on one shared H100.", "rev-vdW-DF2 relaxation of a slab in our DFT code, 5 runs (86 atoms): 74 to 149 s each on 16 vCPUs (AMD EPYC).", "rev-vdW-DF2 single point on a slab in our DFT code, with a search for lower electronic states, 4 runs (86 to 94 atoms): 29 to 274 s each on 16 vCPUs (AMD EPYC, Intel Xeon).", "a search for a fragment's poses with the learned potential PET-MAD (80 atoms): 758 s on 16 vCPUs (AMD EPYC).", "a search for a step's saddles with the learned potential PET-MAD, 3 runs (80 to 94 atoms): 1,751 to 3,051 s each on 16 vCPUs (AMD EPYC, Intel Xeon).", "a search for a fragment's poses among spectators with the learned potential PET-MAD (94 atoms): 1,384 s on 16 vCPUs (AMD EPYC).", "rev-vdW-DF2 search for a saddle and its ends in our DFT code, with the learned potential PET-MAD choosing the steps, 2 runs (94 atoms): 827 to 1,176 s each on 16 vCPUs (AMD EPYC, Intel Xeon).", "r²SCAN+rVV10 single point on a slab in our DFT code, with a search for lower electronic states, 2 runs (86 to 94 atoms): 132 to 190 s each on 16 vCPUs (AMD EPYC).", "optB88-vdW single point on a slab in our DFT code, with a search for lower electronic states, 2 runs (86 to 94 atoms): 48 to 57 s each on 16 vCPUs (AMD EPYC).", "RPBE single point on a slab in our DFT code, with a search for lower electronic states, 2 runs (86 to 94 atoms): 45 to 194 s each on 16 vCPUs (Intel Xeon).", "rev-vdW-DF2 force constants of an adsorbate by finite differences in our DFT code, 2 runs (94 atoms): 467 to 752 s each on 16 vCPUs (Intel Xeon)."]}